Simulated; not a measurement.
{"material": "amorphous Sc₀.₉Si₀.₁O₁.₅₅ on SiGe₃", "family": "amorphous insulators on silicon, germanium and other cubic channels", "design": {"channel": "SiGe3", "host": "Sc", "guest": "Si", "share": 0.1, "nitrogen": 0}, "what": "one periodic stack of amorphous Sc₀.₉Si₀.₁O₁.₅₅ and SiGe₃(001), with two interfaces", "formula": "Sc46Ge64O95Si29", "method": "A stack is periodic, with two abrupt interfaces on SiGe₃(001), and has no native oxide, interlayer, hydrogen or fixed charge. The insulator has just enough extra anions to take the electrons of the faces' cut bonds. The channel is an unstrained, ordered cell of eight atoms, and not a random alloy. The insulator was melted and quenched between the faces by the learned potential PET-MAD, with every mass set to 25 u, under restraints that keep the channel whole, its back bonds free of anions, the anions apart and the film unpolarised. Then r²SCAN relaxed it for up to about eight steps at one k-point, with the channel's inner planes held, and lined up the two sides by the potentials at their atoms. The insulator's edges are medians over 6 cells of the glass alone, which PET-MAD quenched and r²SCAN relaxed. They are from PBE0 with 1/ε∞ of exact exchange, in one snapshot of PET-MAD's zero-point and 300 K vibrations. The channel's edges are HSE06's at r²SCAN's lattice, with the valence edge raised as spin–orbit coupling raises r²SCAN's. The code is our DFT code, but for the channel's lattice and spin–orbit shift and the glass's ε∞, which are VASP's.", "check_against_measurements": {"summary": "This method failed its check, against internal photoemission from one group on 12 channels and photoemission from seven groups on silicon. Between channels, a change in the insulator's conduction edge over the channel's valence edge was 0.68 eV off (root mean square), where 0.5 was allowed and predicting no change gives 0.70. A change of insulator was 0.69 eV off for electrons, against 0.64, and 0.87 for holes, against 0.92. Without silica, both were about twice as far off as predicting no change. Against internal photoemission, the conduction edges of insulators other than silica lay 0.5 eV too low on silicon, on average, and 0.5 eV too high on germanium. Barriers for holes were 0.7 eV too high on average, and Al₂O₃'s and HfO₂'s on silicon 0.9 to 2.3 eV too high. Nine of the alloy channels weren't compared, SiGe among them. The channel's gap, which the barrier for electrons subtracts, is unchecked, as are the density, the permittivity and the bonds.", "properties": {}}, "caveats": ["The potential feels no long-range field, and it sets where the ions near the interface end up, and so the interface's dipole. Melting eight pairs again in r²SCAN moved their mean barriers by up to 0.7 eV, and the standard errors leave that out.", "A stack has a gap if r²SCAN gives it over 0.3 eV at its one k-point. The others are averaged in, and the mean is unsound if they are the majority.", "By our own rule, a cell is partly crystallised if its cations' strongest Bragg peak is over half a perfect crystal's. Glassy ones have 0.15 to 0.4 of it, and some lie between.", "The hybrid's gaps of these glasses can miss those of real films by about 2 eV either way. Silica's is 9.9 eV against a measured 8.9 (Afanas'ev and Stesmans, 2000)."], "this_stack": {"electron_barrier_ev": 2.237, "hole_barrier_ev": 3.11, "r2scan_gap_at_one_k_point_ev": 1.173}, "mean_of_all_stacks": {"electron_barrier_ev": 2.644, "hole_barrier_ev": 2.704, "percent_with_a_gap": 80.0}, "partly_crystallised": false, "strongest_bragg_peak_of_the_cations": 0.179, "mean_atom_of_the_channel_faces": {"bonds_to_insulator_anions": 2.125, "bonds_to_insulator_cations": 0.0, "bonds_along_the_face": 0.0, "share_with_under_four_bonds": 0.0}, "largest_force_left_ev_angstrom": 0.216, "quench_ps": 13.8, "structure_from_learned_potential": {"lattice_angstrom": [[11.229, 0.0, 0.0], [0.0, 11.229, 0.0], [0.0, 0.0, 31.93]], "sites_fractional": [["Ge", 0.9899, 0.9817, 0.4369], ["Ge", 0.2733, 0.2734, 0.4389], ["Ge", 0.0165, 0.5239, 0.4387], ["Ge", 0.2263, 0.7401, 0.4421], ["Ge", 0.5203, 0.0286, 0.4395], ["Ge", 0.7332, 0.2432, 0.4281], ["Ge", 0.5046, 0.4831, 0.4452], ["Ge", 0.7555, 0.7495, 0.4514], ["Ge", 0.3698, 0.1238, 0.3948], ["Ge", 0.3769, 0.6233, 0.4023], ["Ge", 0.878, 0.1198, 0.3929], ["Ge", 0.869, 0.6318, 0.3976], ["Si", 0.1324, 0.3842, 0.3965], ["Si", 0.129, 0.8754, 0.3932], ["Si", 0.6224, 0.3873, 0.3903], ["Si", 0.6386, 0.8788, 0.4018], ["Si", 0.2498, 0.9986, 0.3516], ["Si", 0.2542, 0.5045, 0.3534], ["Si", 0.7482, 0.9963, 0.3524], ["Si", 0.7532, 0.5052, 0.3517], ["Ge", 0.0063, 0.2559, 0.3534], ["Ge", 0.9994, 0.7514, 0.3523], ["Ge", 0.4987, 0.2515, 0.3514], ["Ge", 0.505, 0.7539, 0.3575], ["Ge", 0.1264, 0.1236, 0.3077], ["Ge", 0.3736, 0.3764, 0.3077], ["Ge", 0.1264, 0.6236, 0.3077], ["Ge", 0.3736, 0.8764, 0.3077], ["Ge", 0.6264, 0.1236, 0.3077], ["Ge", 0.8736, 0.3764, 0.3077], ["Ge", 0.6264, 0.6236, 0.3077], ["Ge", 0.8736, 0.8764, 0.3077], ["Ge", 0.0014, 0.9986, 0.2628], ["Ge", 0.2486, 0.2514, 0.2628], ["Ge", 0.0014, 0.4986, 0.2628], ["Ge", 0.2486, 0.7514, 0.2628], ["Ge", 0.5014, 0.9986, 0.2628], ["Ge", 0.7486, 0.2514, 0.2628], ["Ge", 0.5014, 0.4986, 0.2628], ["Ge", 0.7486, 0.7514, 0.2628], ["Ge", 0.3736, 0.1236, 0.2188], ["Ge", 0.3736, 0.6236, 0.2188], ["Ge", 0.8736, 0.1236, 0.2188], ["Ge", 0.8736, 0.6236, 0.2188], ["Si", 0.1264, 0.3764, 0.2188], ["Si", 0.1264, 0.8764, 0.2188], ["Si", 0.6264, 0.3764, 0.2188], ["Si", 0.6264, 0.8764, 0.2188], ["Si", 0.2486, 0.9986, 0.1758], ["Si", 0.2486, 0.4986, 0.1758], ["Si", 0.7486, 0.9986, 0.1758], ["Si", 0.7486, 0.4986, 0.1758], ["Ge", 0.0014, 0.2514, 0.1758], ["Ge", 0.0014, 0.7514, 0.1758], ["Ge", 0.5014, 0.2514, 0.1758], ["Ge", 0.5014, 0.7514, 0.1758], ["Ge", 0.1264, 0.1236, 0.1319], ["Ge", 0.3736, 0.3764, 0.1319], ["Ge", 0.1264, 0.6236, 0.1319], ["Ge", 0.3736, 0.8764, 0.1319], ["Ge", 0.6264, 0.1236, 0.1319], ["Ge", 0.8736, 0.3764, 0.1319], ["Ge", 0.6264, 0.6236, 0.1319], ["Ge", 0.8736, 0.8764, 0.1319], ["Ge", 0.0057, 0.9966, 0.082], ["Ge", 0.2542, 0.2466, 0.0876], ["Ge", 0.9968, 0.5048, 0.0879], ["Ge", 0.2453, 0.7567, 0.0865], ["Ge", 0.505, 0.9925, 0.0875], ["Ge", 0.7549, 0.2501, 0.0848], ["Ge", 0.5055, 0.498, 0.0836], ["Ge", 0.7531, 0.7467, 0.0858], ["Ge", 0.3765, 0.1143, 0.0449], ["Ge", 0.368, 0.6291, 0.0435], ["Ge", 0.8787, 0.1248, 0.0362], ["Ge", 0.8582, 0.6073, 0.0401], ["Si", 0.1335, 0.3824, 0.0494], ["Si", 0.1346, 0.8754, 0.0356], ["Si", 0.6451, 0.3806, 0.0386], ["Si", 0.6253, 0.8677, 0.0422], ["Si", 0.284, 0.9869, 0.9947], ["Si", 0.2278, 0.5189, 0.0042], ["Si", 0.7267, 0.0066, 0.9997], ["Si", 0.7666, 0.4366, 0.9778], ["Ge", 0.012, 0.2846, 0.9981], ["Ge", 0.0109, 0.7203, 0.998], ["Ge", 0.5249, 0.223, 0.0043], ["Ge", 0.4751, 0.7628, 0.9958], ["O", 0.2286, 0.7559, 0.7057], ["O", 0.4554, 0.2626, 0.9554], ["O", 0.6632, 0.0256, 0.7952], ["O", 0.7041, 0.3357, 0.9496], ["O", 0.9544, 0.3927, 0.8813], ["Sc", 0.0378, 0.4677, 0.9275], ["O", 0.2509, 0.1293, 0.6642], ["O", 0.0381, 0.9984, 0.7989], ["O", 0.3706, 0.5334, 0.6718], ["O", 0.9136, 0.6217, 0.6617], ["O", 0.114, 0.6365, 0.4588], ["Sc", 0.3029, 0.2959, 0.648], ["O", 0.213, 0.9662, 0.7311], ["Sc", 0.3883, 0.8375, 0.7236], ["O", 0.6469, 0.8516, 0.6325], ["O", 0.9836, 0.1472, 0.6284], ["Sc", 0.6929, 0.1795, 0.827], ["O", 0.0498, 0.7553, 0.5518], ["O", 0.1887, 0.2048, 0.5864], ["Sc", 0.1065, 0.7543, 0.8912], ["O", 0.6115, 0.182, 0.8827], ["O", 0.2876, 0.325, 0.7123], ["O", 0.0366, 0.2041, 0.7225], ["Sc", 0.2951, 0.6816, 0.6491], ["Sc", 0.2986, 0.6916, 0.7993], ["O", 0.3684, 0.4114, 0.7982], ["Sc", 0.8735, 0.2213, 0.6841], ["O", 0.8989, 0.8721, 0.4621], ["O", 0.1106, 0.5906, 0.9851], ["O", 0.108, 0.3113, 0.9522], ["O", 0.9691, 0.2259, 0.5475], ["O", 0.6208, 0.0989, 0.9806], ["O", 0.7466, 0.1694, 0.6372], ["Sc", 0.38, 0.8528, 0.867], ["O", 0.2011, 0.5563, 0.7728], ["Sc", 0.1686, 0.0709, 0.9005], ["Si", 0.13, 0.8631, 0.7069], ["Sc", 0.8663, 0.3644, 0.5257], ["O", 0.8495, 0.6954, 0.5903], ["O", 0.77, 0.9942, 0.8745], ["O", 0.8255, 0.4603, 0.8159], ["Sc", 0.6024, 0.274, 0.5089], ["Sc", 0.2068, 0.168, 0.7239], ["O", 0.5807, 0.7151, 0.5652], ["O", 0.7688, 0.3091, 0.4765], ["O", 0.2456, 0.0743, 0.9566], ["O", 0.3922, 0.4087, 0.8886], ["O", 0.2586, 0.8099, 0.4891], ["Sc", 0.1295, 0.1457, 0.5297], ["Sc", 0.8973, 0.6734, 0.7222], ["O", 0.0526, 0.4015, 0.8053], ["Sc", 0.7074, 0.4132, 0.7641], ["O", 0.1256, 0.6446, 0.636], ["O", 0.611, 0.5967, 0.8045], ["Sc", 0.8272, 0.5147, 0.6145], ["Sc", 0.9308, 0.618, 0.5363], ["O", 0.6086, 0.4935, 0.8858], ["O", 0.0192, 0.815, 0.7351], ["O", 0.3876, 0.8927, 0.9803], ["Sc", 0.7891, 0.6393, 0.8176], ["O", 0.3681, 0.8651, 0.7932], ["O", 0.7269, 0.2568, 0.5563], ["O", 0.6285, 0.6448, 0.46], ["O", 0.7701, 0.5089, 0.5459], ["O", 0.675, 0.4329, 0.626], ["Sc", 0.5024, 0.4807, 0.8337], ["O", 0.5404, 0.9188, 0.8808], ["Si", 0.4866, 0.0252, 0.5397], ["Sc", 0.624, 0.2677, 0.6106], ["O", 0.7892, 0.3052, 0.7288], ["Sc", 0.2349, 0.8345, 0.5488], ["Sc", 0.7411, 0.9364, 0.7456], ["Sc", 0.5689, 0.3349, 0.9108], ["Sc", 0.6361, 0.0337, 0.9148], ["Sc", 0.2416, 0.3102, 0.8228], ["O", 0.4697, 0.9923, 0.4899], ["O", 0.8444, 0.0651, 0.7295], ["O", 0.0422, 0.0348, 0.486], ["Sc", 0.5881, 0.6425, 0.7442], ["O", 0.087, 0.8964, 0.6586], ["O", 0.4097, 0.6659, 0.7486], ["O", 0.0149, 0.5114, 0.7279], ["O", 0.7911, 0.8111, 0.6968], ["O", 0.5841, 0.8394, 0.7205], ["O", 0.7185, 0.7333, 0.8703], ["Sc", 0.1385, 0.0593, 0.6227], ["O", 0.3745, 0.9605, 0.564], ["O", 0.7654, 0.9432, 0.9557], ["O", 0.1651, 0.7936, 0.8254], ["O", 0.2947, 0.4751, 0.9614], ["O", 0.9448, 0.772, 0.8606], ["O", 0.0432, 0.9521, 0.9045], ["O", 0.2165, 0.2276, 0.4864], ["Sc", 0.5403, 0.4807, 0.665], ["Sc", 0.9728, 0.9023, 0.5251], ["Sc", 0.8863, 0.8796, 0.9079], ["O", 0.8793, 0.235, 0.8206], ["O", 0.9753, 0.6352, 0.7912], ["O", 0.5981, 0.9558, 0.5607], ["Sc", 0.2947, 0.3115, 0.9307], ["O", 0.9124, 0.4058, 0.9783], ["O", 0.9264, 0.3792, 0.6479], ["Sc", 0.6782, 0.8878, 0.8384], ["O", 0.6144, 0.3282, 0.8107], ["O", 0.2138, 0.2387, 0.8792], ["O", 0.2786, 0.9962, 0.8609], ["O", 0.4127, 0.8217, 0.6608], ["Sc", 0.0539, 0.5, 0.6675], ["O", 0.2777, 0.7715, 0.9092], ["O", 0.7893, 0.7346, 0.5092], ["O", 0.1498, 0.5732, 0.8954], ["O", 0.3947, 0.6494, 0.8504], ["O", 0.1195, 0.9789, 0.5622], ["O", 0.855, 0.9571, 0.5662], ["O", 0.5472, 0.4662, 0.7289], ["O", 0.6196, 0.6486, 0.6766], ["O", 0.6167, 0.1539, 0.4556], ["O", 0.9803, 0.748, 0.944], ["Sc", 0.9985, 0.7512, 0.6227], ["Si", 0.061, 0.5267, 0.7754], ["Sc", 0.7235, 0.8252, 0.5731], ["O", 0.5027, 0.169, 0.546], ["Sc", 0.222, 0.9811, 0.801], ["O", 0.756, 0.5679, 0.9575], ["Sc", 0.8465, 0.1263, 0.5867], ["O", 0.9548, 0.487, 0.488], ["O", 0.1668, 0.3993, 0.6357], ["O", 0.233, 0.1646, 0.7883], ["O", 0.5528, 0.45, 0.499], ["O", 0.7645, 0.5906, 0.7488], ["Sc", 0.6383, 0.6033, 0.5218], ["Sc", 0.3554, 0.4735, 0.737], ["Si", 0.9245, 0.3702, 0.8333], ["Sc", 0.046, 0.316, 0.6015], ["Sc", 0.3294, 0.5968, 0.9088], ["Sc", 0.6474, 0.6369, 0.9159], ["O", 0.4763, 0.319, 0.6397], ["O", 0.4065, 0.3505, 0.4506], ["O", 0.9712, 0.4684, 0.5732], ["O", 0.3259, 0.7356, 0.5888], ["Sc", 0.4746, 0.8348, 0.6001], ["O", 0.4952, 0.6861, 0.9464], ["Si", 0.6583, 0.7882, 0.6772], ["Sc", 0.9951, 0.8229, 0.8035], ["Sc", 0.9532, 0.1336, 0.7708], ["O", 0.796, 0.8162, 0.7903]]}, "structure_after_r2scan": {"lattice_angstrom": [[11.229, 0.0, 0.0], [0.0, 11.229, 0.0], [0.0, 0.0, 31.93]], "sites_fractional": [["Ge", 0.985, 0.9732, 0.4357], ["Ge", 0.2647, 0.2591, 0.4394], ["Ge", 0.0145, 0.5148, 0.4391], ["Ge", 0.2197, 0.7323, 0.4415], ["Ge", 0.5171, 0.0189, 0.4386], ["Ge", 0.7279, 0.2351, 0.4267], ["Ge", 0.4901, 0.4622, 0.4424], ["Ge", 0.7576, 0.7457, 0.4493], ["Ge", 0.3654, 0.1145, 0.3952], ["Ge", 0.3738, 0.6183, 0.403], ["Ge", 0.8772, 0.1164, 0.3931], ["Ge", 0.8681, 0.6223, 0.398], ["Si", 0.1323, 0.3789, 0.3972], ["Si", 0.1259, 0.8688, 0.393], ["Si", 0.6189, 0.3781, 0.389], ["Si", 0.6384, 0.8749, 0.4013], ["Si", 0.2457, 0.9938, 0.3509], ["Si", 0.252, 0.5015, 0.3533], ["Si", 0.7465, 0.9947, 0.3518], ["Si", 0.7497, 0.5014, 0.3512], ["Ge", 0.0053, 0.2542, 0.3531], ["Ge", 0.9953, 0.746, 0.3519], ["Ge", 0.4928, 0.2448, 0.3507], ["Ge", 0.5035, 0.7508, 0.3572], ["Ge", 0.1264, 0.1236, 0.3077], ["Ge", 0.3736, 0.3764, 0.3077], ["Ge", 0.1264, 0.6236, 0.3077], ["Ge", 0.3736, 0.8764, 0.3077], ["Ge", 0.6264, 0.1236, 0.3077], ["Ge", 0.8736, 0.3764, 0.3077], ["Ge", 0.6264, 0.6236, 0.3077], ["Ge", 0.8736, 0.8764, 0.3077], ["Ge", 0.0014, 0.9986, 0.2628], ["Ge", 0.2486, 0.2514, 0.2628], ["Ge", 0.0014, 0.4986, 0.2628], ["Ge", 0.2486, 0.7514, 0.2628], ["Ge", 0.5014, 0.9986, 0.2628], ["Ge", 0.7486, 0.2514, 0.2628], ["Ge", 0.5014, 0.4986, 0.2628], ["Ge", 0.7486, 0.7514, 0.2628], ["Ge", 0.3736, 0.1236, 0.2188], ["Ge", 0.3736, 0.6236, 0.2188], ["Ge", 0.8736, 0.1236, 0.2188], ["Ge", 0.8736, 0.6236, 0.2188], ["Si", 0.1264, 0.3764, 0.2188], ["Si", 0.1264, 0.8764, 0.2188], ["Si", 0.6264, 0.3764, 0.2188], ["Si", 0.6264, 0.8764, 0.2188], ["Si", 0.2486, 0.9986, 0.1758], ["Si", 0.2486, 0.4986, 0.1758], ["Si", 0.7486, 0.9986, 0.1758], ["Si", 0.7486, 0.4986, 0.1758], ["Ge", 0.0014, 0.2514, 0.1758], ["Ge", 0.0014, 0.7514, 0.1758], ["Ge", 0.5014, 0.2514, 0.1758], ["Ge", 0.5014, 0.7514, 0.1758], ["Ge", 0.1264, 0.1236, 0.1319], ["Ge", 0.3736, 0.3764, 0.1319], ["Ge", 0.1264, 0.6236, 0.1319], ["Ge", 0.3736, 0.8764, 0.1319], ["Ge", 0.6264, 0.1236, 0.1319], ["Ge", 0.8736, 0.3764, 0.1319], ["Ge", 0.6264, 0.6236, 0.1319], ["Ge", 0.8736, 0.8764, 0.1319], ["Ge", 0.003, 0.9969, 0.0824], ["Ge", 0.2502, 0.2503, 0.0884], ["Ge", 0.9942, 0.5079, 0.0871], ["Ge", 0.2452, 0.755, 0.086], ["Ge", 0.5014, 0.9972, 0.0892], ["Ge", 0.7524, 0.252, 0.0844], ["Ge", 0.5025, 0.4994, 0.0833], ["Ge", 0.7536, 0.748, 0.0865], ["Ge", 0.3695, 0.1157, 0.0467], ["Ge", 0.3666, 0.6282, 0.0409], ["Ge", 0.8736, 0.123, 0.036], ["Ge", 0.8483, 0.6049, 0.0389], ["Si", 0.1329, 0.3856, 0.0485], ["Si", 0.1294, 0.8731, 0.0357], ["Si", 0.6349, 0.3777, 0.0377], ["Si", 0.6232, 0.8732, 0.046], ["Si", 0.2804, 0.9861, 0.998], ["Si", 0.222, 0.5202, 0.0006], ["Si", 0.715, 0.0105, 0.0013], ["Si", 0.7551, 0.4249, 0.9769], ["Ge", 0.0076, 0.2835, 0.0001], ["Ge", 0.0021, 0.7187, 0.9984], ["Ge", 0.5119, 0.2211, 0.0039], ["Ge", 0.4806, 0.7723, 0.999], ["O", 0.2142, 0.7362, 0.7064], ["O", 0.439, 0.2652, 0.9552], ["O", 0.6879, 0.0029, 0.796], ["O", 0.6966, 0.3188, 0.9492], ["O", 0.9303, 0.3784, 0.8823], ["Sc", 0.9985, 0.4684, 0.9279], ["O", 0.2245, 0.1025, 0.6641], ["O", 0.0097, 0.9819, 0.7938], ["O", 0.3524, 0.5133, 0.6698], ["O", 0.8953, 0.5956, 0.6609], ["O", 0.106, 0.632, 0.4591], ["Sc", 0.277, 0.264, 0.6435], ["O", 0.1861, 0.9484, 0.7303], ["Sc", 0.3763, 0.8135, 0.7218], ["O", 0.6294, 0.8273, 0.6312], ["O", 0.9584, 0.126, 0.6275], ["Sc", 0.6836, 0.1491, 0.833], ["O", 0.0365, 0.7383, 0.5538], ["O", 0.1701, 0.185, 0.588], ["Sc", 0.0885, 0.7557, 0.8881], ["O", 0.5856, 0.1505, 0.8863], ["O", 0.2629, 0.3015, 0.7088], ["O", 0.0089, 0.1818, 0.721], ["Sc", 0.2786, 0.6618, 0.6477], ["Sc", 0.2692, 0.6733, 0.7927], ["O", 0.3544, 0.3788, 0.7936], ["Sc", 0.8495, 0.1927, 0.6811], ["O", 0.8906, 0.8627, 0.4598], ["O", 0.1017, 0.591, 0.9842], ["O", 0.0921, 0.3206, 0.9522], ["O", 0.9536, 0.2093, 0.5465], ["O", 0.6047, 0.0946, 0.9814], ["O", 0.7225, 0.1519, 0.6336], ["Sc", 0.3784, 0.8256, 0.8577], ["O", 0.1802, 0.5269, 0.7723], ["Sc", 0.1886, 0.0438, 0.9011], ["Si", 0.1121, 0.8407, 0.7062], ["Sc", 0.8537, 0.3519, 0.5244], ["O", 0.8316, 0.678, 0.5907], ["O", 0.7576, 0.9879, 0.8793], ["O", 0.8049, 0.4284, 0.8144], ["Sc", 0.5882, 0.2661, 0.5053], ["Sc", 0.1797, 0.1487, 0.7236], ["O", 0.5674, 0.7074, 0.5605], ["O", 0.7554, 0.3053, 0.4749], ["O", 0.2446, 0.075, 0.9596], ["O", 0.3341, 0.391, 0.8789], ["O", 0.2496, 0.8028, 0.4888], ["Sc", 0.1158, 0.1293, 0.5295], ["Sc", 0.8764, 0.6474, 0.7208], ["O", 0.0335, 0.3773, 0.807], ["Sc", 0.6819, 0.3754, 0.7653], ["O", 0.1086, 0.6198, 0.6379], ["O", 0.5896, 0.5502, 0.7998], ["Sc", 0.8038, 0.4953, 0.6132], ["Sc", 0.9172, 0.603, 0.5363], ["O", 0.5535, 0.4788, 0.8913], ["O", 0.0015, 0.7866, 0.7331], ["O", 0.3842, 0.8945, 0.9814], ["Sc", 0.7649, 0.603, 0.8109], ["O", 0.3455, 0.8433, 0.7882], ["O", 0.7123, 0.2438, 0.5528], ["O", 0.6279, 0.6494, 0.4576], ["O", 0.7572, 0.4984, 0.5433], ["O", 0.6503, 0.4093, 0.621], ["Sc", 0.4734, 0.4545, 0.8327], ["O", 0.5427, 0.8856, 0.8728], ["Si", 0.4767, 0.0149, 0.5396], ["Sc", 0.5974, 0.2432, 0.6049], ["O", 0.7781, 0.2562, 0.7375], ["Sc", 0.221, 0.8204, 0.5481], ["Sc", 0.7257, 0.9079, 0.7417], ["Sc", 0.5624, 0.311, 0.9116], ["Sc", 0.6127, 0.9995, 0.9154], ["Sc", 0.2289, 0.2898, 0.8253], ["O", 0.4681, 0.9836, 0.4896], ["O", 0.8253, 0.031, 0.7195], ["O", 0.0321, 0.0178, 0.4864], ["Sc", 0.5674, 0.6052, 0.74], ["O", 0.0706, 0.8708, 0.6575], ["O", 0.3925, 0.6389, 0.7463], ["O", 0.9913, 0.4869, 0.7291], ["O", 0.7738, 0.7808, 0.6938], ["O", 0.5688, 0.8105, 0.7187], ["O", 0.7012, 0.6893, 0.8622], ["Sc", 0.1127, 0.0362, 0.6223], ["O", 0.3631, 0.9473, 0.5621], ["O", 0.7544, 0.9408, 0.9587], ["O", 0.1396, 0.7789, 0.8227], ["O", 0.2849, 0.4762, 0.9569], ["O", 0.9145, 0.8015, 0.861], ["O", 0.0539, 0.9405, 0.907], ["O", 0.2023, 0.2155, 0.4865], ["Sc", 0.5166, 0.451, 0.6608], ["Sc", 0.9587, 0.8824, 0.5236], ["Sc", 0.8883, 0.8966, 0.9138], ["O", 0.8637, 0.2082, 0.825], ["O", 0.9572, 0.6097, 0.7944], ["O", 0.5872, 0.95, 0.563], ["Sc", 0.2689, 0.3016, 0.9298], ["O", 0.8992, 0.395, 0.9825], ["O", 0.9009, 0.3555, 0.6483], ["Sc", 0.7059, 0.8606, 0.8399], ["O", 0.5978, 0.2982, 0.8164], ["O", 0.1946, 0.2091, 0.8811], ["O", 0.2812, 0.9721, 0.856], ["O", 0.3981, 0.7999, 0.6593], ["Sc", 0.0324, 0.4744, 0.6682], ["O", 0.2664, 0.753, 0.9022], ["O", 0.7911, 0.7276, 0.5091], ["O", 0.1111, 0.5697, 0.8935], ["O", 0.3671, 0.6255, 0.8424], ["O", 0.1049, 0.9619, 0.5616], ["O", 0.8417, 0.9414, 0.564], ["O", 0.5291, 0.4303, 0.7246], ["O", 0.6019, 0.6197, 0.6735], ["O", 0.6112, 0.1458, 0.4541], ["O", 0.9661, 0.7485, 0.9444], ["Sc", 0.9836, 0.727, 0.6227], ["Si", 0.0392, 0.5008, 0.7764], ["Sc", 0.7113, 0.8111, 0.5722], ["O", 0.4912, 0.1598, 0.5461], ["Sc", 0.1968, 0.9653, 0.7985], ["O", 0.7647, 0.5431, 0.9478], ["Sc", 0.8248, 0.1102, 0.5831], ["O", 0.9513, 0.4753, 0.4884], ["O", 0.1433, 0.3751, 0.6359], ["O", 0.2146, 0.1462, 0.7882], ["O", 0.5443, 0.4455, 0.496], ["O", 0.7452, 0.5555, 0.7458], ["Sc", 0.6295, 0.5971, 0.5173], ["Sc", 0.3351, 0.4438, 0.7341], ["Si", 0.9063, 0.3449, 0.8345], ["Sc", 0.022, 0.2957, 0.6017], ["Sc", 0.2882, 0.5731, 0.899], ["Sc", 0.6366, 0.6195, 0.9139], ["O", 0.452, 0.2918, 0.6367], ["O", 0.4015, 0.3297, 0.4539], ["O", 0.9504, 0.4494, 0.5745], ["O", 0.31, 0.7208, 0.5881], ["Sc", 0.4609, 0.8188, 0.5983], ["O", 0.5302, 0.7138, 0.951], ["Si", 0.6404, 0.759, 0.6749], ["Sc", 0.9713, 0.8079, 0.8003], ["Sc", 0.9084, 0.117, 0.7662], ["O", 0.7837, 0.7819, 0.785]]}, "definitions": "The barrier for holes is the channel's valence edge less the insulator's, and that for electrons is the insulator's conduction edge less the channel's. By our own rule, the glass's valence edge passes over one filled level for every 20 anions, which in oxides usually puts it 0.2 to 0.7 eV under the highest, and with nitrogen can put it further. Its conduction edge passes over up to as many empty levels that are spread over fewer than ten atoms.", "run_times": ["r²SCAN and HSE06 on the channel's crystal in our DFT code (8 atoms): 227 s on 16 vCPUs (AMD EPYC).", "melt, quench and vibrations of the glass with PET-MAD, 6 runs (107 atoms): 1,843 to 2,151 s each on 4 vCPUs (AMD EPYC).", "r²SCAN relaxation of the glass in our DFT code, 6 runs (107 atoms): 164 to 900 s each on 16 vCPUs (AMD EPYC, Intel Xeon).", "levels of the glass in our DFT code, once with HSE06 and twice with dielectric-dependent PBE0, 6 runs (107 atoms): 231 to 603 s each on 16 vCPUs (AMD EPYC, Intel Xeon).", "melt and quench of the insulator on the channel with PET-MAD, 10 runs (234 atoms): 525 to 1,523 s each on 16 vCPUs (AMD EPYC, Intel Xeon).", "r²SCAN relaxation of the stack in our DFT code, 10 runs (234 atoms): 217 to 832 s each on 16 vCPUs (AMD EPYC, Intel Xeon)."]}